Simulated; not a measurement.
{"formula": "Hf7ZrO16", "space_group": "I-4m2", "property": "barrier to an ion's migration", "of": {"ion": "O", "charge": -2, "mechanism": "interstitial", "path": "the easiest"}, "method": {"name": "a search for hops in the learned potential PET-MAD, which gave no path to be calculated in r²SCAN", "program": "UPET 0.3.1 and ASE 3.30", "known_error": "For insulators' own interstitials we have compared only four barriers with measurements, and plain r²SCAN was 0.2 to 0.4 eV too low for F in three fluorites, and 0.06 for Ag in AgBr."}, "notes": ["Within one search, any second potential only recalculates the energies, with no atom moved, and its figures aren't given here.", "The values leave out spin–orbit coupling.", "The remaining notes are on the crystal's structure and ground state.", "The gap in r²SCAN is typically 20 to 30% too narrow, by our tests."], "structure": {"cell": {"a": 7.16, "c": 10.412}, "sites": [["Hf", "2a", 0, 0, 0], ["Hf", "4f", 0, 0.5, 0.0005], ["Hf", "8h", 0.2501, 0.7501, 0.25], ["Zr", "2b", 0, 0, 0.5], ["O", "8i", 0.2484, 0, 0.152], ["O", "8i", 0.2504, 0, 0.9021], ["O", "8i", 0.2503, 0, 0.6521], ["O", "8i", 0.2515, 0, 0.4013]], "relaxed_in": "r²SCAN", "starting_structure": "an ordered model of a disordered alloy, made by putting other elements into a structure from the Materials Project or the Crystallography Open Database and relaxing it with the learned potential PET-OMat"}, "values": {"barrier_eV": null}, "ground_state": {"method": "r²SCAN", "program": "dft", "energy_above_hull_meV_per_atom": 45, "magnetic_order": "none"}, "notes_on_the_results": {"notes": ["No barrier is given, since in the learned potential PET-MAD the atoms round the interstitial rearrange too far for it to be followed from site to site, which can be a sign that the crystal itself is unstable. That rests on structures that the potential relaxed and DFT didn't."]}, "run_times": {"this_property": ["The learned potential PET-MAD, relaxations and nudged elastic bands for an interstitial's hops, unfinished (97 atoms): 3.1 min on 16 vCPUs (Intel Xeon)."]}}